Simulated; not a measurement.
{"formula": "Ti6C3N2", "space_group": "C2/m", "property": "relaxed structure and formation energy", "method": {"name": "r²SCAN", "program": "dft", "known_error": "On alloys and other crystals with few anions or none in our tests, it missed measured formation enthalpies by 0.05 eV per atom and volumes by 1.5% on average. Its competing phases and elements may have used any of our builds. Put on one zero, their energies agreed within 0.13 meV per atom in nine of ten, but about one magnetic run in fifty ended in another state."}, "notes": ["A learned potential took the relaxation's first steps, and DFT finished it. No distortion of lower symmetry was looked for, except any that an order of spins or orbitals brings, so the crystal may be unstable against one.", "The hull is built from a list of measured and predicted phases of these elements, in the same method. Most of those were relaxed by a learned potential and then loosely by DFT, which in a few left the potential's cell as it was.", "In our tests the cohesive energies of 22 transition metals missed by 0.4 eV per atom on average, and a compound carries its elements' errors in proportion.", "The states at the Fermi level are averaged over about 0.1 eV.", "A label such as Ti1 counts that element's sites, in the structure's order.", "The formation energy is relative to ω-Ti (lower in r²SCAN than its usual form), graphite and N₂ molecules.", "Our list of phases has no other structure of this formula, so none was compared."], "structure": {"cell": {"a": 5.277, "b": 9.104, "c": 5.239, "beta": 109.65}, "sites": [["Ti", "4i", 0.2359, 0, 0.7644], ["Ti", "8j", 0.2379, 0.1766, 0.2466], ["C", "2a", 0, 0, 0], ["C", "4g", 0, 0.3344, 0], ["N", "4h", 0, 0.1669, 0.5]], "relaxed_in": "r²SCAN", "before_relaxation": {"source": "a guess, made by putting other elements into another crystal's structure, and relaxing or resizing it with learned potentials", "space_group": "C2/m", "cell": {"a": 5.269, "b": 9.113, "c": 5.258, "beta": 109.6}, "sites": [["Ti", "4i", 0.2354, 0, 0.7621], ["Ti", "8j", 0.2385, 0.1762, 0.2448], ["C", "2a", 0, 0, 0], ["C", "4g", 0, 0.334, 0], ["N", "4h", 0, 0.1662, 0.5]]}}, "values": {"formation_energy_eV_per_atom": -1.376, "energy_above_hull_meV_per_atom": 0, "cohesive_energy_eV_per_atom": 6.88, "band_gap_eV": 0.0, "states_at_fermi_level_per_eV_per_atom": 0.36, "unenhanced_sommerfeld_coefficient_mJ_per_K2_per_mol_of_atoms": 0.84, "density_g_per_cm3": 4.92, "volume_Å3_per_atom": 10.78, "magnetic_order": "none", "dimensions_of_bonding": 3, "is_polar": false, "nearest_neighbours_Å": {"Ti–C": 2.03, "Ti–N": 2.11}, "neighbours": {"Ti1": "3 C (1 at 2.03 and 2 at 2.14 Å), 2 N at 2.15 Å and 12 Ti at 2.95 to 3.23 Å", "Ti2": "3 C (1 at 2.05, 1 at 2.18 and 1 at 2.19 Å), 2 N at 2.11 Å and 12 Ti at 2.94 to 3.23 Å", "C1": "6 Ti (2 at 2.03 and 4 at 2.18 Å)", "C2": "6 Ti (2 at 2.05, 2 at 2.14 and 2 at 2.19 Å)", "N": "6 Ti (4 at 2.11 and 2 at 2.15 Å)"}, "lowest_mixture_of_other_formulas": [{"formula": "Ti4C2N", "space_group": "P2/c", "share_of_atoms": 0.636, "formation_energy_eV_per_atom": -1.257, "structure_is_from": "our own calculations"}, {"formula": "Ti2CN", "space_group": "I4_1/amd", "share_of_atoms": 0.364, "formation_energy_eV_per_atom": -1.506, "structure_is_from": "our own calculations"}], "energy_above_that_mixture_meV_per_atom": -28}, "notes_on_the_results": {"notes": ["Through its 3 C and 2 N, each Ti shares edges with 8 Ti, and corners with 9 Ti (Ti–N/C–Ti 95 to 180°).", "The relaxed crystal is itself among the listed phases, one built by analogy with a form of Ti₆C₃O₂.", "No lower state came from starting with parallel spins."]}, "run_times": {"relaxation_and_ground_state": ["The learned potential PET-MAD, first guess at the structure, which DFT may not use (11 atoms): 11 s on 4 vCPUs (AMD EPYC).", "r²SCAN single point, 2 runs (11 atoms): 7 s (100 k-points, spin-polarised) and 11 s (288 k-points, light settings) on 4 vCPUs (AMD EPYC).", "r²SCAN single point, 3 runs (11 atoms): from 7 s (288 k-points, spin-polarised, light settings) to 12 s (768 k-points) on 16 vCPUs (AMD EPYC), summing to 27 s.", "r²SCAN relaxation (11 atoms, 288 k-points, 5 steps): 11 s on 16 vCPUs (AMD EPYC).", "r²SCAN single point with band energies (11 atoms, 448 k-points, bands at 583 k-points): 13 s on 16 vCPUs (AMD EPYC).", "Together these used 16 vCPU-minutes."]}}